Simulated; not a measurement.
{"material": "CaHf₀.₇₅Ti₀.₂₅O₃/KNbO₃ on SrTiO₃(001)", "family": "junctions of perovskite oxides", "design": {"substrate": "SrTiO3", "face": "001", "first": "CaHf0.75Ti0.25O3", "second": "KNbO3"}, "junction": "CaHf₀.₇₅Ti₀.₂₅O₃/KNbO₃ on SrTiO₃(001)", "structure": "perovskite", "substrate": "SrTiO₃", "face": "(001)", "method": {"program": "dft", "version": "0.2.0 for most permittivities and relaxations of superlattices", "settings": "PAW at 520 eV. Each layer is relaxed in r²SCAN as a strained bulk crystal. Its band edges are those of a dielectric-dependent hybrid, which is PBE0 with its share of exact exchange set once to the inverse of the layer's electronic permittivity in r²SCAN. r²SCAN adds the shifts from a finer k-mesh and from spin–orbit coupling. The potentials at the atoms of an r²SCAN superlattice line up the two layers, whose middles are held while the interfaces relax, and the barriers are the mean of its two interfaces'."}, "check_against_measurements": {"summary": "The barrier for holes was compared with five measured junctions (Schafranek et al., 2011; Treske et al., 2015; Baniecki et al., 2017; Kim et al., 2019; Hoffmann et al., 2026), which are too few for a verdict. Two of the five are photoemission values that their authors think 0.3 and 0.4 eV too small, and two more junctions were left out since laboratories disagree. Its mean error was 0.58 eV in a value, more than the measured values' mean size of 0.34 eV, and 0.43 eV in a change between two junctions, which beats predicting no change (0.73 eV) only through one of the five. Two barriers calculated as 1.1 eV were measured as 0.16 and 0.30 eV, and one calculated as −0.54 eV as 0.15 eV. HSE06, which hadn't been chosen beforehand, did better on the same five, with 0.37 eV in a value and 0.16 eV in a change. The barrier for electrons did worse than predicting no change, with a mean error of 1.2 eV on six junctions, whose values were derived from valence offsets and gaps, or from tunnelling fits that their authors call underestimates (Kim et al., 2017 and 2019; Cho et al., 2021). Alloys and the gaps are unchecked.", "properties": {"barrier for holes": {"bar": "missed, with too few cases, an error in a change of 0.43 eV, against a bar of 0.35 and 0.73 for predicting no change, and an error in a value of 0.58 eV, against a bar of 0.17", "least_change_taken_as_resolved": "0.75 eV"}}, "failed": {"barrier for electrons": "an error in a change of 0.83 eV, against a bar of 0.13 and 0.27 for predicting no change"}}, "warnings": "An alloy is one small ordered cell, the interfaces are undoped, and the atoms don't vibrate. Whether a layer could be grown, or would relax its strain, separate or take another structure, is untested. Each bulk layer keeps a centre of inversion, so a ferroelectric is calculated unpolarised. The superlattice's free planes can polarise. In five junctions with a titanate, barring their moves in the plane changed the r²SCAN line-up by up to 0.05 eV. Relaxed in the DFT code's r²SCAN, eleven alloys' lattice constants lay from 0.1% below to 0.8% above the interpolated ones, so an alloy's strains can be out by that much. Two B cations in equal amounts are in rock-salt order, whose gap may be far from a random alloy's. The layers share an AO plane at one interface and a BO₂ plane at the other, and the barriers are the mean of the two. Those planes leave no charge even where the cations' valences differ, so any electron gas is left out.", "definitions": "The barrier for electrons is the second layer's conduction edge less the first's, and that for holes is the first's valence edge less the second's. Of the four methods, the last is the result, and the only one that the check against measurements speaks of. The substrate only sets the lattice in the plane. Strain is positive under tension, against a lattice that in an alloy is interpolated linearly between calculated ones.", "barriers_from_the_first_layer_into_the_second_eV": {"r²SCAN": {"electrons": -1.511, "holes": 0.114}, "HSE06": {"electrons": -1.807, "holes": 0.091}, "dielectric-dependent hybrid": {"electrons": -1.913, "holes": -0.181}, "that hybrid with spin–orbit coupling": {"electrons": -1.948, "holes": -0.167}}, "calculated_alignment": "straddling (type I)", "layers": [{"material": "CaHf₀.₇₅Ti₀.₂₅O₃", "is_an_ordered_model_of_an_alloy": true, "strains_along_the_cell_vectors_in_the_plane_percent": [-1.02, -1.02], "principal_strains_in_the_plane_percent": [-1.02, -1.02], "strain_along_the_growth_percent": 0.71, "mean_bonds_A": {"Hf–O": 2.067, "Ti–O": 1.976}, "mean_B_O_B_angles_degrees": {"in the plane": 147.6, "across the plane": 148.8}, "electronic_permittivity_r2scan": 4.42, "share_of_exact_exchange": 0.226, "orbitals_of_the_edges_r2scan": {"valence": {"O 2p": 0.982, "Hf 5p": 0.008, "Hf 4f": 0.009}, "conduction": {"O 2p": 0.036, "Hf 5d": 0.191, "Ti 3d": 0.768}}, "gap_eV": {"r²SCAN": 3.4, "HSE06": 4.61, "dielectric-dependent hybrid": 5.122, "that hybrid with spin–orbit coupling": 5.098}, "structure_before_relaxing_A": {"symbols": ["O", "O", "O", "O", "O", "O", "O", "O", "O", "O", "O", "O", "Hf", "Hf", "Hf", "Ti", "Ca", "Ca", "Ca", "Ca"], "cell": [[5.524, 0.0, 0.0], [0.0, 5.524, 0.0], [0.0, 0.0, 7.941767]], "positions": [[1.2429, 1.5191, -0.198537], [4.0049, 1.2429, 0.198537], [1.5191, 4.2811, -0.198537], [4.2811, 4.0049, 0.198537], [0.27621, 0.0, 1.985442], [2.48579, 2.762, 1.985442], [1.2429, 1.5191, 4.169421], [4.0049, 1.2429, 3.772346], [1.5191, 4.2811, 4.169421], [4.2811, 4.0049, 3.772346], [-0.27621, 0.0, 5.956325], [3.03821, 2.762, 5.956325], [0.0, 0.0, 0.0], [2.762, 2.762, 0.0], [0.0, 0.0, 3.970883], [2.762, 2.762, 3.970883], [2.762, 0.0, 1.985442], [0.0, 2.762, 1.985442], [2.762, 0.0, 5.956325], [0.0, 2.762, 5.956325]]}, "structure_after_relaxing_A": {"symbols": ["O", "O", "O", "O", "O", "O", "O", "O", "O", "O", "O", "O", "Hf", "Hf", "Hf", "Ti", "Ca", "Ca", "Ca", "Ca"], "cell": [[5.524, 0.0, 0.0], [0.0, 5.524, 0.0], [0.018406, 0.047281, 7.948883]], "positions": [[1.077961, 1.747733, 7.5164], [3.820465, 1.063615, 0.422955], [1.721941, 4.507666, 7.525928], [4.464445, 3.823547, 0.432483], [0.544626, 0.197242, 1.994607], [2.255604, 2.938629, 2.050505], [1.192339, 1.680673, 4.358507], [3.86634, 1.198287, 3.597893], [1.676066, 4.372993, 4.35099], [4.350067, 3.890608, 3.590376], [4.99778, -0.149961, 5.954276], [3.286802, 2.632652, 5.898378], [-0.0, 0.0, -0.0], [2.762, 2.762, -0.0], [0.009203, 0.02364, 3.974441], [2.771203, 2.78564, 3.974441], [2.817033, -0.247789, 2.052047], [-0.047938, 2.542535, 2.044706], [2.725373, 0.295069, 5.896836], [0.066344, 3.028746, 5.904177]]}}, {"material": "KNbO₃", "is_an_ordered_model_of_an_alloy": false, "strains_along_the_cell_vectors_in_the_plane_percent": [-2.26, -2.26], "principal_strains_in_the_plane_percent": [-2.26, -2.26], "strain_along_the_growth_percent": 0.91, "mean_bonds_A": {"Nb–O": 1.974}, "mean_B_O_B_angles_degrees": {"in the plane": 179.7, "across the plane": 179.9}, "electronic_permittivity_r2scan": 5.63, "share_of_exact_exchange": 0.178, "orbitals_of_the_edges_r2scan": {"valence": {"O 2p": 0.999}, "conduction": {"Nb 4d": 1.0}}, "gap_eV": {"r²SCAN": 2.002, "HSE06": 2.894, "dielectric-dependent hybrid": 3.028, "that hybrid with spin–orbit coupling": 2.983}, "structure_before_relaxing_A": {"symbols": ["O", "O", "O", "O", "O", "O", "O", "O", "O", "O", "O", "O", "Nb", "Nb", "Nb", "Nb", "K", "K", "K", "K"], "cell": [[5.524, 0.0, 0.0], [0.0, 5.524, 0.0], [0.0, 0.0, 8.102603]], "positions": [[1.2429, 1.5191, -0.202594], [4.0049, 1.2429, 0.202594], [1.5191, 4.2811, -0.202594], [4.2811, 4.0049, 0.202594], [0.276161, 0.0, 2.025651], [2.485839, 2.762, 2.025651], [1.2429, 1.5191, 4.253895], [4.0049, 1.2429, 3.848708], [1.5191, 4.2811, 4.253895], [4.2811, 4.0049, 3.848708], [-0.276161, 0.0, 6.076952], [3.038161, 2.762, 6.076952], [0.0, 0.0, 0.0], [2.762, 2.762, 0.0], [0.0, 0.0, 4.051302], [2.762, 2.762, 4.051302], [2.762, 0.0, 2.025651], [0.0, 2.762, 2.025651], [2.762, 0.0, 6.076952], [0.0, 2.762, 6.076952]]}, "structure_after_relaxing_A": {"symbols": ["O", "O", "O", "O", "O", "O", "O", "O", "O", "O", "O", "O", "Nb", "Nb", "Nb", "Nb", "K", "K", "K", "K"], "cell": [[5.524, 0.0, 0.0], [0.0, 5.524, 0.0], [0.0, 0.0, 8.064634]], "positions": [[1.378053, 1.383935, 8.0637], [4.140053, 1.378065, 0.000934], [1.383947, 4.145935, 8.0637], [4.145947, 4.140065, 0.000934], [0.001094, 0.00026, 2.016159], [2.760906, 2.76226, 2.016159], [1.378053, 1.383935, 4.033251], [4.140053, 1.378065, 4.031383], [1.383947, 4.145935, 4.033251], [4.145947, 4.140065, 4.031383], [5.522906, -0.00026, 6.048476], [2.763094, 2.76174, 6.048476], [0.0, -0.0, 0.0], [2.762, 2.762, 0.0], [0.0, -0.0, 4.032317], [2.762, 2.762, 4.032317], [2.762119, 2.6e-05, 2.016159], [-0.000119, 2.762026, 2.016159], [2.761881, -2.6e-05, 6.048476], [0.000119, 2.761974, 6.048476]]}}], "superlattice": {"thicknesses_A": {"CaHf₀.₇₅Ti₀.₂₅O₃": 21.9, "KNbO₃": 26.2}, "atoms_held": [1, 3, 6, 8, 11, 14, 17, 20, 23, 26, 29, 31, 34, 36, 39, 42, 45, 48, 51, 53, 56, 59, 63, 66, 70, 73, 76, 79, 82, 85, 89, 92, 95, 98, 102, 105, 108, 111, 115, 118], "structure_before_relaxing_A": {"symbols": ["O", "O", "O", "O", "O", "O", "O", "O", "O", "O", "O", "O", "O", "O", "O", "O", "O", "O", "O", "O", "O", "O", "O", "O", "O", "O", "O", "O", "O", "O", "O", "O", "O", "Hf", "Hf", "Hf", "Hf", "Hf", "Hf", "Hf", "Hf", "Ti", "Ti", "Ti", "Ca", "Ca", "Ca", "Ca", "Ca", "Ca", "Ca", "Ca", "Ca", "Ca", "Ca", "O", "O", "O", "O", "O", "O", "O", "O", "O", "O", "O", "O", "O", "O", "O", "O", "O", "O", "O", "O", "O", "O", "O", "O", "O", "O", "O", "O", "O", "O", "O", "O", "O", "O", "O", "O", "O", "O", "O", "Nb", "Nb", "Nb", "Nb", "Nb", "Nb", "Nb", "Nb", "Nb", "Nb", "Nb", "Nb", "Nb", "K", "K", "K", "K", "K", "K", "K", "K", "K", "K", "K", "K", "K"], "cell": [[5.524, 0.0, 0.0], [0.0, 5.524, 0.0], [0.050616, 0.130023, 48.069489]], "positions": [[1.110171, 1.830475, 47.637006], [1.077961, 1.747733, 7.5164], [1.096367, 1.795014, 15.465283], [3.838871, 1.110896, 8.371838], [3.857277, 1.158177, 16.320721], [1.754151, 4.590408, 47.646534], [1.721941, 4.507666, 7.525928], [1.740347, 4.554947, 15.474811], [4.482851, 3.870828, 8.381366], [4.501257, 3.918109, 16.330249], [0.544626, 0.197242, 1.994607], [0.563032, 0.244523, 9.94349], [0.581438, 0.291804, 17.892373], [2.255604, 2.938629, 2.050505], [2.27401, 2.98591, 9.999388], [2.292416, 3.033191, 17.948271], [1.192339, 1.680673, 4.358507], [1.210745, 1.727954, 12.30739], [1.229151, 1.775235, 20.256273], [3.86634, 1.198287, 3.597893], [3.884746, 1.245568, 11.546776], [3.903152, 1.292849, 19.495659], [1.676066, 4.372993, 4.35099], [1.694472, 4.420274, 12.299873], [1.712878, 4.467555, 20.248756], [4.350067, 3.890608, 3.590376], [4.368473, 3.937889, 11.539259], [4.386879, 3.98517, 19.488142], [4.99778, 5.374039, 5.954276], [5.016186, 5.42132, 13.903159], [3.286802, 2.632652, 5.898378], [3.305208, 2.679933, 13.847261], [3.323614, 2.727214, 21.796144], [0.0, 0.0, 0.0], [0.018406, 0.047281, 7.948883], [0.036812, 0.094562, 15.897766], [2.780406, 2.809281, 7.948883], [2.798812, 2.856562, 15.897766], [0.009203, 0.02364, 3.974441], [0.027609, 0.070921, 11.923324], [0.046015, 0.118202, 19.872207], [2.771203, 2.78564, 3.974441], [2.789609, 2.832921, 11.923324], [2.808015, 2.880202, 19.872207], [2.817033, 5.276211, 2.052047], [2.835439, 5.323492, 10.00093], [2.853845, 5.370773, 17.949813], [5.476062, 2.542535, 2.044706], [5.494468, 2.589816, 9.993589], [5.512874, 2.637097, 17.942472], [2.725373, 0.295069, 5.896836], [2.743779, 0.34235, 13.845719], [0.066344, 3.028746, 5.904177], [0.08475, 3.076027, 13.85306], [0.103156, 3.123308, 21.801943], [1.42867, 1.513958, 23.874653], [1.42867, 1.513958, 31.939287], [1.428669, 1.513958, 40.003921], [4.19067, 1.508088, 23.876521], [4.19067, 1.508088, 31.941155], [4.19067, 1.508088, 40.005789], [4.140053, 1.378065, 0.000934], [1.434564, 4.275958, 23.874653], [1.434564, 4.275958, 31.939287], [1.434563, 4.275958, 40.003921], [4.196563, 4.270088, 23.876521], [4.196564, 4.270088, 31.941155], [4.196563, 4.270088, 40.005789], [4.145947, 4.140065, 0.000934], [0.051711, 0.130283, 25.891746], [0.051711, 0.130283, 33.95638], [0.051711, 0.130283, 42.021014], [2.811522, 2.892283, 25.891746], [2.811522, 2.892283, 33.95638], [2.811522, 2.892283, 42.021014], [1.428669, 1.513958, 27.908838], [1.42867, 1.513958, 35.973472], [1.42867, 1.513958, 44.038106], [4.19067, 1.508088, 27.90697], [4.19067, 1.508088, 35.971604], [4.19067, 1.508088, 44.036238], [1.434563, 4.275958, 27.908838], [1.434564, 4.275958, 35.973472], [1.434564, 4.275958, 44.038106], [4.196564, 4.270088, 27.90697], [4.196564, 4.270088, 35.971604], [4.196564, 4.270088, 44.036238], [0.049522, 0.129763, 21.859429], [0.049522, 0.129763, 29.924063], [0.049522, 0.129763, 37.988697], [0.049522, 0.129763, 46.053331], [2.81371, 2.891763, 29.924063], [2.81371, 2.891763, 37.988697], [2.81371, 2.891763, 46.053331], [0.050617, 0.130023, 23.875587], [0.050617, 0.130023, 31.940221], [0.050617, 0.130023, 40.004855], [2.812616, 2.892023, 23.875587], [2.812616, 2.892023, 31.940221], [2.812616, 2.892023, 40.004855], [2.762, 2.762, -0.0], [0.050617, 0.130023, 27.907904], [0.050617, 0.130023, 35.972538], [0.050617, 0.130023, 44.037172], [2.812616, 2.892023, 27.907904], [2.812616, 2.892023, 35.972538], [2.812616, 2.892023, 44.037172], [2.812735, 0.130049, 25.891746], [2.812735, 0.130049, 33.95638], [2.812735, 0.130049, 42.021014], [0.050498, 2.892049, 25.891746], [0.050498, 2.892049, 33.95638], [0.050498, 2.892049, 42.021014], [2.812497, 0.129997, 21.859429], [2.812497, 0.129997, 29.924063], [2.812497, 0.129997, 37.988697], [2.812497, 0.129997, 46.053331], [0.050736, 2.891997, 29.924063], [0.050736, 2.891997, 37.988697], [0.050736, 2.891997, 46.053331]]}, "structure_after_relaxing_A": {"symbols": ["O", "O", "O", "O", "O", "O", "O", "O", "O", "O", "O", "O", "O", "O", "O", "O", "O", "O", "O", "O", "O", "O", "O", "O", "O", "O", "O", "O", "O", "O", "O", "O", "O", "Hf", "Hf", "Hf", "Hf", "Hf", "Hf", "Hf", "Hf", "Ti", "Ti", "Ti", "Ca", "Ca", "Ca", "Ca", "Ca", "Ca", "Ca", "Ca", "Ca", "Ca", "Ca", "O", "O", "O", "O", "O", "O", "O", "O", "O", "O", "O", "O", "O", "O", "O", "O", "O", "O", "O", "O", "O", "O", "O", "O", "O", "O", "O", "O", "O", "O", "O", "O", "O", "O", "O", "O", "O", "O", "O", "Nb", "Nb", "Nb", "Nb", "Nb", "Nb", "Nb", "Nb", "Nb", "Nb", "Nb", "Nb", "Nb", "K", "K", "K", "K", "K", "K", "K", "K", "K", "K", "K", "K", "K"], "cell": [[5.524, 0.0, 0.0], [0.0, 5.524, 0.0], [0.050616, 0.130023, 48.069489]], "positions": [[1.161425, 1.865699, 48.022556], [1.077961, 1.747733, 7.5164], [1.098207, 1.787802, 15.440205], [3.838871, 1.110896, 8.371838], [3.826925, 1.144945, 16.294312], [1.772385, 4.563217, 48.036903], [1.721941, 4.507666, 7.525928], [1.724784, 4.55224, 15.487804], [4.482851, 3.870828, 8.381366], [4.490145, 3.921721, 16.354314], [0.453979, 0.164146, 2.024938], [0.563032, 0.244523, 9.94349], [0.537216, 0.337556, 17.89359], [2.338455, 2.893775, 2.070184], [2.27401, 2.98591, 9.999388], [2.307102, 2.978095, 17.919282], [1.175948, 1.676759, 4.356568], [1.210745, 1.727954, 12.30739], [1.114926, 1.8719, 20.200029], [3.831645, 1.159787, 3.634848], [3.884746, 1.245568, 11.546776], [3.891528, 1.344732, 19.523173], [1.675034, 4.367638, 4.336171], [1.694472, 4.420274, 12.299873], [1.652054, 4.446164, 19.996651], [4.368035, 3.856504, 3.621317], [4.368473, 3.937889, 11.539259], [4.334732, 4.019281, 19.625619], [4.984716, 5.360895, 5.971686], [5.016186, 5.42132, 13.903159], [3.285588, 2.6269, 5.908742], [3.305208, 2.679933, 13.847261], [3.069904, 2.894576, 21.907967], [0.01135, -0.017912, 0.032601], [0.018406, 0.047281, 7.948883], [0.021569, 0.108581, 15.900242], [2.780406, 2.809281, 7.948883], [2.799659, 2.857129, 15.863988], [-0.008795, 0.025884, 4.002699], [0.027609, 0.070921, 11.923324], [0.036124, 0.127404, 19.875963], [2.79067, 2.780682, 3.98555], [2.789609, 2.832921, 11.923324], [2.686182, 2.861749, 19.779226], [2.774367, 5.282302, 2.041108], [2.835439, 5.323492, 10.00093], [2.82028, 5.391443, 17.963657], [5.508051, 2.566844, 2.026897], [5.494468, 2.589816, 9.993589], [5.473343, 2.679645, 18.015844], [2.717925, 0.293772, 5.890443], [2.743779, 0.34235, 13.845719], [0.066623, 3.026082, 5.902507], [0.08475, 3.076027, 13.85306], [-0.044934, 3.067944, 21.813494], [1.603421, 1.329434, 23.82889], [1.42867, 1.513958, 31.939287], [1.430164, 1.547199, 39.997624], [4.391893, 1.662506, 23.874974], [4.19067, 1.508088, 31.941155], [4.212963, 1.554005, 40.010272], [3.873733, 1.202124, 0.384091], [1.229185, 4.022673, 23.722892], [1.434564, 4.275958, 31.939287], [1.463254, 4.309993, 39.995301], [4.052218, 4.388092, 23.993791], [4.196564, 4.270088, 31.941155], [4.186985, 4.298014, 40.009815], [4.351233, 3.898353, 0.400666], [0.112974, 0.105194, 25.888858], [0.051711, 0.130283, 33.95638], [0.07463, 0.140708, 41.99328], [2.783085, 2.872117, 25.917047], [2.811522, 2.892283, 33.95638], [2.796577, 2.907022, 42.034998], [1.450773, 1.479555, 27.939023], [1.42867, 1.513958, 35.973472], [1.457518, 1.503393, 44.059619], [4.19307, 1.474215, 27.900195], [4.19067, 1.508088, 35.971604], [4.194227, 1.515432, 43.990754], [1.432831, 4.252269, 27.934406], [1.434564, 4.275958, 35.973472], [1.426441, 4.262349, 44.063595], [4.227516, 4.23888, 27.907723], [4.196564, 4.270088, 35.971604], [4.205612, 4.272619, 43.995234], [-0.096932, -0.010805, 21.950014], [0.047561, 0.123908, 29.927449], [0.049522, 0.129763, 37.988697], [-0.025449, 0.139545, 46.006517], [2.824539, 2.885101, 29.940966], [2.81371, 2.891763, 37.988697], [2.923336, 2.893337, 46.106438], [0.065411, 0.196549, 23.922972], [0.050617, 0.130023, 31.940221], [0.041288, 0.096475, 40.030703], [2.821222, 2.958888, 23.804466], [2.812616, 2.892023, 31.940221], [2.801242, 2.860555, 39.96022], [2.712947, 2.752805, -0.001434], [0.052698, 0.177833, 27.951106], [0.050617, 0.130023, 35.972538], [0.05051, 0.194148, 44.075043], [2.80831, 2.942304, 27.874912], [2.812616, 2.892023, 35.972538], [2.822219, 2.954261, 43.976662], [2.829431, 0.161966, 25.938452], [2.812735, 0.130049, 33.95638], [2.814356, 0.14704, 42.010088], [0.049977, 2.917036, 25.924801], [0.050498, 2.892049, 33.95638], [0.052902, 2.904831, 42.009857], [2.80639, 0.182553, 21.840832], [2.815375, 0.136711, 29.934614], [2.812497, 0.129997, 37.988697], [2.813528, 0.177166, 46.004903], [0.052458, 2.899781, 29.933999], [0.050736, 2.891997, 37.988697], [0.0544, 2.9443, 45.999536]]}}, "run_times": ["r²SCAN relaxation of a strained layer in the DFT code, 4 runs (20 atoms): 18 to 128 s each on 16 vCPUs (AMD EPYC, Intel Xeon).", "r²SCAN bands and permittivity of a strained layer in the DFT code, 2 runs (20 atoms): 104 to 158 s each on 16 vCPUs (Intel Xeon).", "r²SCAN, HSE06, dielectric-dependent hybrid and spin–orbit levels of a strained layer in the DFT code, 2 runs (20 atoms): 104 to 286 s each on 16 vCPUs (AMD EPYC, Intel Xeon).", "r²SCAN relaxation of the superlattice (120 atoms): 590 s on 16 vCPUs (Intel Xeon)."]}